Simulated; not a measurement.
{"formula": "Ba2MgAs2", "space_group": "P2_1/c", "property": "band gap", "method": {"name": "HSE06, without phonons or spin–orbit coupling, but for the values that name the coupling", "program": "dft", "known_error": "In our tests on 150 semiconductors to which it gave 1 to 4 eV, HSE06 missed the measured gap by 0.3 eV on average, and was up to about 1 eV too narrow in ionic ones."}, "notes": ["HSE06's band edges were sought on its k-mesh, at points where the ground state's bands lie at or near their edges, and where its own levels pointed to a narrower gap. So a place that symmetry doesn't fix is usually taken from those bands, and is only rough.", "Coordinates of k are in the reciprocal axes of the conventional cell."], "values": {"band_gap_eV": 2.02, "gap_type": "indirect", "valence_top_at": "near k = (0.09, 0, −0.31)", "conduction_bottom_at": "Γ", "least_direct_gap_eV": 2.07, "least_direct_gap_at": "Γ", "band_gap_with_spin_orbit_eV": 2.0}, "structure": {"cell": {"a": 9.72, "b": 8.106, "c": 8.154, "beta": 98.88}, "sites": [["Ba", "4e", 0.0799, 0.2256, 0.029], ["Ba", "4e", 0.33, 0.6469, 0.9457], ["Mg", "4e", 0.3822, 0.0831, 0.8501], ["As", "4e", 0.1364, 0.5621, 0.2472], ["As", "4e", 0.4132, 0.1361, 0.1839]], "relaxed_in": "r²SCAN+rVV10", "starting_structure": "a calculated one from the Alexandria database"}, "ground_state": {"method": "r²SCAN+rVV10", "program": "dft", "energy_above_hull_meV_per_atom": 0, "band_gap_eV": 1.71, "magnetic_order": "none"}, "notes_on_the_results": {"notes": ["At their nearest, the two edges' k-points lie 0.24 Å⁻¹ apart.", "The gap with spin–orbit coupling is HSE06's, less the 0.02 eV that the coupling takes from the gap in r²SCAN on this structure."]}, "run_times": {"this_property": ["HSE06 single point with band energies (20 atoms, 18 k-points, bands at 10 k-points): 38 s on 32 vCPUs (AMD EPYC).", "r²SCAN single point (20 atoms, 18 k-points): 14 s on 4 vCPUs (AMD EPYC).", "r²SCAN single point (20 atoms, 60 k-points): 12 s on 16 vCPUs (AMD EPYC).", "r²SCAN single point with band energies, 3 runs (20 atoms, 18 k-points): from 16 s (bands at 41 k-points) to 26 s (bands at 69 k-points) on 16 vCPUs (AMD EPYC), summing to 64 s.", "r²SCAN+SOC single point with band energies (20 atoms, 18 k-points, with a search for the band edges over many further k-points): 38 s on 16 vCPUs (AMD EPYC).", "Together these used 52 vCPU-minutes.", "Of these, the runs added for a study of the band edges with spin–orbit coupling (methods run: r²SCAN, r²SCAN+SOC) used 31 vCPU-minutes.", "A calculation may also rest on runs that weren't added for it."]}}